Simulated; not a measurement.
{"film": "amorphous SiOₓ with x = 1.5", "gas": "HF", "bond": "Si–O", "reaction": "Si–O + HF → Si–F + H–O", "method": "Plane-wave PAW DFT in VASP 6.6.1, at Γ, in fixed periodic cells with one molecule and no spin. The learned potential PET-MAD, with D3(BJ), proposed paths from each bond's roomiest sides, chose the bonds that DFT repeats, and chose the optimiser's steps. r²SCAN+rVV10 converged every minimum and saddle on its own forces at 400 eV, and relaxed down both sides of each saddle. Vibrations, and the energies that an outcome or a doubt quotes, are also at those settings. The other energies are single points at those structures, at 600 eV and with harder PAW datasets for most non-metals, in r²SCAN+rVV10, r²SCAN, rev-vdW-DF2 and PBE0-D3(BJ), of which the last three may prefer other structures. The top and the products were also tried as a triplet and with opposed spins, in r²SCAN+rVV10.", "cells": "The film is modelled by 5 periodic cells, with no surface, which were chosen from 12 for a low energy and a wide gap. Each was built from chosen groups, with no dangling bond, by Wooten, Winer and Weaire's bond switching on our own rough springs, at a chosen 2.2 g/cm³, so its chemistry is assumed, and a deposited film has more defects. The learned potential PET-MAD-S 1.6 then relaxed each, with or without a brief anneal, and kept whichever of 60 or more local disturbances lowered it, and r²SCAN+rVV10 relaxed it to zero stress. This record uses 3 of them, with their atoms relaxed again in VASP.", "atoms_in_a_cell": {"Si": 44, "O": 66}, "check_against_measurements": "These reactions missed our check against the literature, which is thin, and covers only H₂O and H₂ at Si–O, Ge–O, Si–Si and Si–N. With zero-point energies, r²SCAN+rVV10's lowest energies of reaction were 0.5 to 1.6 eV under four measured enthalpies, in silica, a sodium silicate and amorphous silicon, with one sign right. That mean error of 1.1 eV, or 530% of their size, misses both our first mark of 35% and the looser 0.3 eV that replaced it. Looking afterwards, we found each measured value between our lowest and typical ones, so these quickly made cells' most strained bonds are probably weaker than those that such measurements see. Only two of three measured orders were right, as H₂ came out harder to free from silicon than from its nitride. Two barriers met their mark of 25% on average, which says little: H₂'s release from silicon was 36% too high, and SiO₂'s typical barrier for H₂O matched a value that a model only extrapolates from the growth of cracks.", "known_errors": "In 14 such reactions of small molecules, all four functionals put the top too low against CCSD(T), by 0.16 to 0.23 eV on average (12 to 18%). So their agreement doesn't bound the error, and a rate may be 10³ to 10⁴ times too high at 25 °C, though tunnelling would raise the true one. Their energies of reaction were 0.03 to 0.05 eV off (4 to 8%). At 26 bonds in films, none of them a sulphide or selenide, our second DFT code agreed in r²SCAN+rVV10 to about 0.01 eV (1 to 2%). So did a 2×2×2 mesh, but for In₂O₃ and silicon's Si–Si, where it was 0.05 to 0.08 eV higher (3 to 13%). The search can miss the molecule's lowest pose near a bond, which leaves a barrier too low. The rest is by the learned potential. In a cell twice as wide, tops moved by 0.05 eV on average (3%) and products by 0.08 eV (13%), mostly down. The choice of random bonds leaves a typical value unsure by about 0.2 eV (11% of a top, and 27% of an energy of reaction), and a lowest value depends on these cells' few most strained bonds. In eight cases of silicon's compounds with no metal, a search with twice the effort moved no lowest or median top or energy of reaction by over 0.07 eV (7% of their mean size).", "definitions": "The molecule H–Y splits across one of the film's bonds M–X, to give M–Y and X–H. Here M is Si, X is O, and Y is the molecule's F. Energies over the free gas include the strain of making room in a cell of fixed volume, which a surface would spare, and which can outweigh the bonds' own energies in a dense film or for a large molecule. The molecule reacts alone, inside the film. A second molecule, a surface, a charge or a radical can lower the barrier greatly. Other reactions, as where H goes to an atom that isn't bonded to M, weren't searched, and may be easier or end lower. These products too may lie lower once they have moved further apart. The top is the path's highest saddle, and the barrier counts from the lowest minimum found before it, which is usually the intact molecule near the bond or bound to M. Its way through the film to that minimum isn't included, and may be the slower step. The potential also proposed other forms of the molecule and of the products near the path's two ends, and the ways between those and the path weren't followed. The energy of reaction is that of the products' lowest form found. Where the film relaxed lower once the gas was taken away, energies count from that. Rates are for one bond, by harmonic transition-state theory, with no tunnelling or back reaction. Only the molecule, M, X and X's own H vibrate, none more softly than 60 cm⁻¹. A prefactor goes with the barrier as given, and so holds the zero-point term. The rate at 1 bar is the rate once there times the chance that a molecule is there, in equilibrium with an ideal gas, and free energies have each gas at 1 bar. The film needn't last at these temperatures.", "search": "The cells have 396 such bonds. The potential searched 24 at random, and 24 more whose tops or products were their cell's lowest in a quicker look at the rest. At the random ones it found a saddle at 24. Those counts aren't DFT's. At each bond with a barrier the potential then tried eight more poses of the intact molecule, and any in which the film had moved far or settled was passed over. DFT relaxed the lowest if it looked likely to add at least 0.08 eV and a tenth to the barrier, beyond any lasting change of the film at the path's start. ", "summary_eV": {"the lowest top over the free gas": {"r²SCAN+rVV10": 0.2, "r²SCAN": 0.35, "rev-vdW-DF2": 0.27, "PBE0-D3(BJ)": 0.36}, "the barrier at the bond with the lowest top": {"r²SCAN+rVV10": 0.75, "r²SCAN": 0.75, "rev-vdW-DF2": 0.71, "PBE0-D3(BJ)": 0.78}, "the lowest energy of reaction": {"r²SCAN+rVV10": -0.7, "r²SCAN": -0.55, "rev-vdW-DF2": -0.55, "PBE0-D3(BJ)": -0.54}, "a typical top over the free gas": {"r²SCAN+rVV10": 1.0, "r²SCAN": 1.16, "rev-vdW-DF2": 1.06, "PBE0-D3(BJ)": 1.16, "note": "It's over 3 bonds."}, "a typical barrier": {"r²SCAN+rVV10": 1.58, "r²SCAN": 1.58, "rev-vdW-DF2": 1.54, "PBE0-D3(BJ)": 1.61, "note": "It's over 3 bonds."}, "a typical energy of reaction": {"r²SCAN+rVV10": 0.22, "r²SCAN": 0.38, "rev-vdW-DF2": 0.36, "PBE0-D3(BJ)": 0.41, "note": "It's over 3 bonds."}}, "methods_agree_on": {"the sign of the lowest energy of reaction": true, "the sign of a typical energy of reaction": true, "the order of the bonds' tops": true, "the order of their energies of reaction": true}, "bonds": [{"cell": 1, "atoms_M_and_X": [40, 54], "chosen_for": "being typical", "outcome": "The path has 2 saddles. The barrier counts from another minimum of the molecule's, which lies 0.05 eV under the path's start. The products' lowest form is 0.09 eV under the path's own end.", "over_the_free_gas_and_the_bare_film_eV": {"before the top": {"r²SCAN+rVV10": -0.52, "r²SCAN": -0.39, "rev-vdW-DF2": -0.46, "PBE0-D3(BJ)": -0.43}, "top": {"r²SCAN+rVV10": 1.03, "r²SCAN": 1.19, "rev-vdW-DF2": 1.12, "PBE0-D3(BJ)": 1.22}, "products": {"r²SCAN+rVV10": 0.22, "r²SCAN": 0.39, "rev-vdW-DF2": 0.4, "PBE0-D3(BJ)": 0.41}}, "barrier_eV": {"r²SCAN+rVV10": 1.56, "r²SCAN": 1.58, "rev-vdW-DF2": 1.59, "PBE0-D3(BJ)": 1.65}, "r²SCAN+rVV10": {"zero-point_energies_to_add_eV": {"before the top": 0.07, "top": -0.02, "products": 0.11}, "top's_imaginary_wavenumber_with_the_rest_of_the_film_held_per_cm": 720, "each_step's_start,_saddle_and_end_over_the_path's_start,_at_the_search's_settings,_eV": [[0.0, 1.44, 0.87], [0.87, 1.21, 0.77]], "bare_film": {"M's_neighbours_Å": "O 1.61, O 1.62, O 1.62, O 1.64", "X's_neighbours_Å": "Si 1.64, Si 1.64", "angles_at_X_from_M_degrees": [124], "distances_Å": {"M–X": 1.64}, "Bader_charges": {"M": 3.25, "X": -1.64}, "gap_at_Γ_eV": {"r²SCAN+rVV10": 3.39, "PBE0-D3(BJ)": 5.01}}, "before the top": {"distances_Å": {"M–X": 1.64, "M–Y": 4.54, "Y–H": 0.96, "X–H": 6.26}, "Bader_charges": {"M": 3.25, "X": -1.64, "Y": -0.8, "H": 0.76}, "Y's_neighbours_Å": "H 0.96", "gap_at_Γ_eV": {"r²SCAN+rVV10": 3.35, "PBE0-D3(BJ)": 4.97}}, "top": {"distances_Å": {"M–X": 1.78, "M–Y": 1.98, "Y–H": 1.23, "X–H": 1.17}, "Bader_charges": {"M": 3.26, "X": -1.57, "Y": -0.8, "H": 0.69}, "gap_at_Γ_eV": {"r²SCAN+rVV10": 3.39, "PBE0-D3(BJ)": 5.0}}, "products": {"distances_Å": {"M–X": 3.99, "M–Y": 1.61, "Y–H": 2.03, "X–H": 0.96}, "Bader_charges": {"M": 3.26, "X": -1.45, "Y": -0.88, "H": 0.65}, "Y's_neighbours_Å": "Si 1.61", "gap_at_Γ_eV": {"r²SCAN+rVV10": 3.41, "PBE0-D3(BJ)": 5.03}}, "atoms_about_M_at_the_top_Å": "Si(M) 0.00 0.00 0.00; O 1.17 -0.63 -0.92; O 0.19 0.66 1.48; O -0.34 1.37 -0.87; O(X) -1.62 -0.74 -0.08; F(Y) 0.09 -1.78 0.85; H(H) -1.08 -1.61 0.51; Si -1.01 0.77 2.59; Si -2.98 0.09 0.51; O -2.42 0.92 1.76; O -1.03 -0.67 3.38; O -3.40 0.99 -0.73; O -2.09 -2.55 1.76; Si -1.46 -2.24 3.26; O -4.24 -0.79 0.98; Si -2.70 -3.89 1.05", "rates": {"25 °C": {"log10_prefactor_per_s": 13.4, "log10_rate_once_there_per_s": -13.0, "log10_rate_at_1_bar_per_s": -13.0, "its_range_over_the_methods": [-14.9, -13.0], "free_energy_of_reaction_eV": 0.74}, "400 °C": {"log10_prefactor_per_s": 12.5, "log10_rate_once_there_per_s": 0.8, "log10_rate_at_1_bar_per_s": -2.2, "its_range_over_the_methods": [-3.6, -2.2], "free_energy_of_reaction_eV": 1.29}, "900 °C": {"log10_prefactor_per_s": 12.2, "log10_rate_once_there_per_s": 5.5, "log10_rate_at_1_bar_per_s": 1.1, "its_range_over_the_methods": [0.3, 1.1], "free_energy_of_reaction_eV": 1.99}}}}, {"cell": 3, "atoms_M_and_X": [1, 84], "chosen_for": "low products", "outcome": "The path has one saddle. The barrier counts from another minimum of the molecule's, which lies 0.17 eV under the path's start.", "over_the_free_gas_and_the_bare_film_eV": {"before the top": {"r²SCAN+rVV10": -0.43, "r²SCAN": -0.29, "rev-vdW-DF2": -0.35, "PBE0-D3(BJ)": -0.34}, "top": {"r²SCAN+rVV10": 0.46, "r²SCAN": 0.62, "rev-vdW-DF2": 0.5, "PBE0-D3(BJ)": 0.65}, "products": {"r²SCAN+rVV10": -0.7, "r²SCAN": -0.55, "rev-vdW-DF2": -0.55, "PBE0-D3(BJ)": -0.54}}, "barrier_eV": {"r²SCAN+rVV10": 0.89, "r²SCAN": 0.91, "rev-vdW-DF2": 0.84, "PBE0-D3(BJ)": 0.98}, "r²SCAN+rVV10": {"zero-point_energies_to_add_eV": {"before the top": 0.07, "top": 0.0, "products": 0.1}, "top's_imaginary_wavenumber_with_the_rest_of_the_film_held_per_cm": 399, "bare_film": {"M's_neighbours_Å": "O 1.64, O 1.65, Si 2.36, Si 2.42", "X's_neighbours_Å": "Si 1.63, Si 1.65", "angles_at_X_from_M_degrees": [153], "distances_Å": {"M–X": 1.65}, "Bader_charges": {"M": 1.64, "X": -1.64}, "gap_at_Γ_eV": {"r²SCAN+rVV10": 3.04, "PBE0-D3(BJ)": 4.65}}, "before the top": {"distances_Å": {"M–X": 1.66, "M–Y": 4.47, "Y–H": 0.95, "X–H": 4.6}, "Bader_charges": {"M": 1.65, "X": -1.64, "Y": -0.8, "H": 0.76}, "Y's_neighbours_Å": "H 0.95", "gap_at_Γ_eV": {"r²SCAN+rVV10": 3.03, "PBE0-D3(BJ)": 4.64}}, "top": {"distances_Å": {"M–X": 1.85, "M–Y": 2.01, "Y–H": 1.28, "X–H": 1.11}, "Bader_charges": {"M": 1.76, "X": -1.56, "Y": -0.81, "H": 0.68}, "gap_at_Γ_eV": {"r²SCAN+rVV10": 2.79, "PBE0-D3(BJ)": 4.39}}, "products": {"distances_Å": {"M–X": 3.1, "M–Y": 1.61, "Y–H": 3.49, "X–H": 0.97}, "Bader_charges": {"M": 1.49, "X": -1.43, "Y": -0.86, "H": 0.63}, "Y's_neighbours_Å": "Si 1.61", "gap_at_Γ_eV": {"r²SCAN+rVV10": 3.07, "PBE0-D3(BJ)": 4.69}}, "atoms_about_M_at_the_top_Å": "Si(M) 0.00 0.00 0.00; O 0.08 -0.69 -1.47; O(X) -0.62 -1.30 1.16; F(Y) 1.50 -1.22 0.54; H(H) 0.43 -1.65 1.09; Si -1.92 1.35 -0.46; Si 1.64 1.70 0.38; Si -1.53 -1.75 2.51; O -2.34 -0.44 2.95; O -0.43 -2.28 3.57; O -2.51 -3.00 2.19; O 1.37 -3.66 2.22; O 3.47 -3.28 0.61", "rates": {"25 °C": {"log10_prefactor_per_s": 12.9, "log10_rate_once_there_per_s": -2.1, "log10_rate_at_1_bar_per_s": -2.4, "its_range_over_the_methods": [-5.3, -2.4], "free_energy_of_reaction_eV": -0.21}, "400 °C": {"log10_prefactor_per_s": 12.2, "log10_rate_once_there_per_s": 5.5, "log10_rate_at_1_bar_per_s": 2.0, "its_range_over_the_methods": [0.6, 2.0], "free_energy_of_reaction_eV": 0.32}, "900 °C": {"log10_prefactor_per_s": 11.9, "log10_rate_once_there_per_s": 8.1, "log10_rate_at_1_bar_per_s": 3.5, "its_range_over_the_methods": [2.7, 3.5], "free_energy_of_reaction_eV": 1.0}}}}, {"cell": 3, "atoms_M_and_X": [5, 92], "chosen_for": "being typical", "outcome": "The path has one saddle. The barrier counts from another minimum of the molecule's, which lies 0.25 eV under the path's start.", "over_the_free_gas_and_the_bare_film_eV": {"before the top": {"r²SCAN+rVV10": -0.57, "r²SCAN": -0.43, "rev-vdW-DF2": -0.48, "PBE0-D3(BJ)": -0.45}, "top": {"r²SCAN+rVV10": 0.92, "r²SCAN": 1.07, "rev-vdW-DF2": 0.95, "PBE0-D3(BJ)": 1.06}, "products": {"r²SCAN+rVV10": 0.32, "r²SCAN": 0.48, "rev-vdW-DF2": 0.46, "PBE0-D3(BJ)": 0.5}}, "barrier_eV": {"r²SCAN+rVV10": 1.5, "r²SCAN": 1.49, "rev-vdW-DF2": 1.44, "PBE0-D3(BJ)": 1.51}, "r²SCAN+rVV10": {"zero-point_energies_to_add_eV": {"before the top": 0.07, "top": 0.06, "products": 0.1}, "top's_imaginary_wavenumber_with_the_rest_of_the_film_held_per_cm": 85, "bare_film": {"M's_neighbours_Å": "O 1.63, O 1.63, O 1.64, Si 2.31", "X's_neighbours_Å": "Si 1.63, Si 1.64", "angles_at_X_from_M_degrees": [137], "distances_Å": {"M–X": 1.63}, "Bader_charges": {"M": 2.35, "X": -1.64}, "gap_at_Γ_eV": {"r²SCAN+rVV10": 3.04, "PBE0-D3(BJ)": 4.65}}, "before the top": {"distances_Å": {"M–X": 1.63, "M–Y": 3.72, "Y–H": 0.95, "X–H": 4.12}, "Bader_charges": {"M": 2.34, "X": -1.63, "Y": -0.79, "H": 0.75}, "Y's_neighbours_Å": "H 0.95", "gap_at_Γ_eV": {"r²SCAN+rVV10": 3.16, "PBE0-D3(BJ)": 4.77}}, "top": {"distances_Å": {"M–X": 1.82, "M–Y": 1.93, "Y–H": 1.52, "X–H": 1.02}, "Bader_charges": {"M": 2.29, "X": -1.55, "Y": -0.83, "H": 0.69}, "gap_at_Γ_eV": {"r²SCAN+rVV10": 2.92, "PBE0-D3(BJ)": 4.53}}, "products": {"distances_Å": {"M–X": 2.61, "M–Y": 1.62, "Y–H": 3.18, "X–H": 0.98}, "Bader_charges": {"M": 2.25, "X": -1.48, "Y": -0.86, "H": 0.66}, "Y's_neighbours_Å": "Si 1.62", "gap_at_Γ_eV": {"r²SCAN+rVV10": 2.97, "PBE0-D3(BJ)": 4.58}}, "atoms_about_M_at_the_top_Å": "Si(M) 0.00 0.00 0.00; O 0.03 -1.34 -0.91; O -1.05 -0.48 1.25; O(X) 1.39 0.29 1.14; F(Y) 1.51 0.53 -1.08; H(H) 1.94 0.66 0.37; Si -0.72 2.06 -0.68; Si -0.47 -2.86 -0.72; Si 2.38 -0.60 2.22; O 1.68 -2.06 2.29; Si 1.06 2.96 -1.95; O 2.50 3.00 -1.19; O 2.33 0.15 3.65", "rates": {"25 °C": {"log10_prefactor_per_s": 12.2, "log10_rate_once_there_per_s": -13.1, "log10_rate_at_1_bar_per_s": -13.1, "its_range_over_the_methods": [-13.6, -12.1], "free_energy_of_reaction_eV": 0.84}, "400 °C": {"log10_prefactor_per_s": 12.0, "log10_rate_once_there_per_s": 0.8, "log10_rate_at_1_bar_per_s": -1.9, "its_range_over_the_methods": [-3.0, -1.9], "free_energy_of_reaction_eV": 1.4}, "900 °C": {"log10_prefactor_per_s": 11.9, "log10_rate_once_there_per_s": 5.5, "log10_rate_at_1_bar_per_s": 1.3, "its_range_over_the_methods": [0.7, 1.3], "free_energy_of_reaction_eV": 2.13}}}}, {"cell": 3, "atoms_M_and_X": [27, 78], "chosen_for": "a low top", "outcome": "The path has 2 saddles.", "over_the_free_gas_and_the_bare_film_eV": {"before the top": {"r²SCAN+rVV10": -0.54, "r²SCAN": -0.4, "rev-vdW-DF2": -0.44, "PBE0-D3(BJ)": -0.42}, "top": {"r²SCAN+rVV10": 0.2, "r²SCAN": 0.35, "rev-vdW-DF2": 0.27, "PBE0-D3(BJ)": 0.36}, "products": {"r²SCAN+rVV10": -0.43, "r²SCAN": -0.29, "rev-vdW-DF2": -0.22, "PBE0-D3(BJ)": -0.32}}, "barrier_eV": {"r²SCAN+rVV10": 0.75, "r²SCAN": 0.75, "rev-vdW-DF2": 0.71, "PBE0-D3(BJ)": 0.78}, "r²SCAN+rVV10": {"zero-point_energies_to_add_eV": {"before the top": 0.07, "top": -0.01, "products": 0.1}, "top's_imaginary_wavenumber_with_the_rest_of_the_film_held_per_cm": 452, "each_step's_start,_saddle_and_end_over_the_path's_start,_at_the_search's_settings,_eV": [[0.0, 0.68, 0.19], [0.19, 0.27, 0.14]], "bare_film": {"M's_neighbours_Å": "O 1.63, O 1.64, O 1.66, Si 2.35", "X's_neighbours_Å": "Si 1.65, Si 1.66", "angles_at_X_from_M_degrees": [121], "distances_Å": {"M–X": 1.66}, "Bader_charges": {"M": 2.34, "X": -1.63}, "gap_at_Γ_eV": {"r²SCAN+rVV10": 3.04, "PBE0-D3(BJ)": 4.65}}, "before the top": {"distances_Å": {"M–X": 1.69, "M–Y": 3.16, "Y–H": 0.95, "X–H": 1.73}, "Bader_charges": {"M": 2.24, "X": -1.63, "Y": -0.8, "H": 0.76}, "Y's_neighbours_Å": "H 0.95", "gap_at_Γ_eV": {"r²SCAN+rVV10": 3.04, "PBE0-D3(BJ)": 4.66}}, "top": {"distances_Å": {"M–X": 1.79, "M–Y": 2.08, "Y–H": 1.27, "X–H": 1.11}, "Bader_charges": {"M": 2.35, "X": -1.57, "Y": -0.8, "H": 0.69}, "gap_at_Γ_eV": {"r²SCAN+rVV10": 2.96, "PBE0-D3(BJ)": 4.57}}, "products": {"distances_Å": {"M–X": 3.35, "M–Y": 1.62, "Y–H": 1.81, "X–H": 0.97}, "Bader_charges": {"M": 2.03, "X": -1.46, "Y": -0.87, "H": 0.67}, "Y's_neighbours_Å": "Si 1.62", "gap_at_Γ_eV": {"r²SCAN+rVV10": 2.97, "PBE0-D3(BJ)": 4.58}}, "atoms_about_M_at_the_top_Å": "Si(M) 0.00 0.00 0.00; O -0.02 0.26 1.60; O -0.96 1.12 -0.77; O(X) -1.17 -1.34 -0.20; H(H) -0.33 -2.05 -0.03; F(Y) 0.92 -1.87 0.13; Si 2.09 0.74 -0.65; Si -1.56 1.10 -2.27; Si -2.82 -1.26 0.10; O -2.95 0.10 0.96; O -1.21 -0.34 -2.95; O -3.62 -1.07 -1.28; O 3.50 -1.87 1.07; Si 2.62 -2.45 2.31; O 1.66 -3.75 2.03; O -2.16 -3.96 1.28", "rates": {"25 °C": {"log10_prefactor_per_s": 13.4, "log10_rate_once_there_per_s": 0.7, "log10_rate_at_1_bar_per_s": 0.7, "its_range_over_the_methods": [-0.3, 1.0], "free_energy_of_reaction_eV": 0.08}, "400 °C": {"log10_prefactor_per_s": 12.6, "log10_rate_once_there_per_s": 7.1, "log10_rate_at_1_bar_per_s": 4.1, "its_range_over_the_methods": [3.0, 4.1], "free_energy_of_reaction_eV": 0.63}, "900 °C": {"log10_prefactor_per_s": 12.4, "log10_rate_once_there_per_s": 9.2, "log10_rate_at_1_bar_per_s": 4.8, "its_range_over_the_methods": [4.2, 4.8], "free_energy_of_reaction_eV": 1.32}}}}, {"cell": 3, "atoms_M_and_X": [29, 93], "chosen_for": "being typical", "outcome": "The path has one saddle. The barrier counts from another minimum of the molecule's, which lies 0.23 eV under the path's start.", "over_the_free_gas_and_the_bare_film_eV": {"before the top": {"r²SCAN+rVV10": -0.63, "r²SCAN": -0.47, "rev-vdW-DF2": -0.49, "PBE0-D3(BJ)": -0.48}, "top": {"r²SCAN+rVV10": 1.05, "r²SCAN": 1.2, "rev-vdW-DF2": 1.1, "PBE0-D3(BJ)": 1.19}, "products": {"r²SCAN+rVV10": 0.1, "r²SCAN": 0.26, "rev-vdW-DF2": 0.22, "PBE0-D3(BJ)": 0.3}}, "barrier_eV": {"r²SCAN+rVV10": 1.68, "r²SCAN": 1.67, "rev-vdW-DF2": 1.6, "PBE0-D3(BJ)": 1.67}, "r²SCAN+rVV10": {"zero-point_energies_to_add_eV": {"before the top": 0.07, "top": 0.04, "products": 0.1}, "top's_imaginary_wavenumber_with_the_rest_of_the_film_held_per_cm": 135, "bare_film": {"M's_neighbours_Å": "O 1.61, O 1.63, O 1.64, Si 2.33", "X's_neighbours_Å": "Si 1.63, Si 1.63", "angles_at_X_from_M_degrees": [146], "distances_Å": {"M–X": 1.63}, "Bader_charges": {"M": 2.58, "X": -1.65}, "gap_at_Γ_eV": {"r²SCAN+rVV10": 3.04, "PBE0-D3(BJ)": 4.65}}, "before the top": {"distances_Å": {"M–X": 1.64, "M–Y": 4.89, "Y–H": 0.98, "X–H": 3.68}, "Bader_charges": {"M": 2.54, "X": -1.65, "Y": -0.8, "H": 0.74}, "Y's_neighbours_Å": "H 0.98", "gap_at_Γ_eV": {"r²SCAN+rVV10": 2.81, "PBE0-D3(BJ)": 4.42}}, "top": {"distances_Å": {"M–X": 1.8, "M–Y": 1.92, "Y–H": 1.38, "X–H": 1.05}, "Bader_charges": {"M": 2.51, "X": -1.57, "Y": -0.82, "H": 0.69}, "gap_at_Γ_eV": {"r²SCAN+rVV10": 2.85, "PBE0-D3(BJ)": 4.47}}, "products": {"distances_Å": {"M–X": 2.71, "M–Y": 1.62, "Y–H": 3.35, "X–H": 0.97}, "Bader_charges": {"M": 2.43, "X": -1.47, "Y": -0.86, "H": 0.67}, "Y's_neighbours_Å": "Si 1.62", "gap_at_Γ_eV": {"r²SCAN+rVV10": 3.05, "PBE0-D3(BJ)": 4.66}}, "atoms_about_M_at_the_top_Å": "Si(M) 0.00 0.00 0.00; O 0.91 -1.12 0.74; O -0.01 1.12 1.24; O(X) -1.80 -0.11 -0.07; F(Y) -0.48 -1.44 -1.18; H(H) -1.67 -0.93 -0.72; Si 0.64 1.21 -1.87; O 0.10 0.35 -3.16; Si -3.29 0.70 -0.03; O -3.03 2.08 0.76; O 1.96 -3.00 -1.47; O -4.20 -0.39 0.73; O 0.37 -2.43 -3.53", "rates": {"25 °C": {"log10_prefactor_per_s": 13.0, "log10_rate_once_there_per_s": -15.4, "log10_rate_at_1_bar_per_s": -15.4, "its_range_over_the_methods": [-15.7, -14.2], "free_energy_of_reaction_eV": 0.61}, "400 °C": {"log10_prefactor_per_s": 12.7, "log10_rate_once_there_per_s": 0.2, "log10_rate_at_1_bar_per_s": -2.8, "its_range_over_the_methods": [-4.0, -2.8], "free_energy_of_reaction_eV": 1.17}, "900 °C": {"log10_prefactor_per_s": 12.6, "log10_rate_once_there_per_s": 5.4, "log10_rate_at_1_bar_per_s": 0.7, "its_range_over_the_methods": [0.0, 0.7], "free_energy_of_reaction_eV": 1.88}}}}, {"cell": 3, "atoms_M_and_X": [42, 87], "chosen_for": "a low top", "outcome": "The path has 2 saddles. The barrier counts from another minimum of the molecule's, which lies 0.06 eV under the path's start.", "over_the_free_gas_and_the_bare_film_eV": {"before the top": {"r²SCAN+rVV10": -0.43, "r²SCAN": -0.29, "rev-vdW-DF2": -0.34, "PBE0-D3(BJ)": -0.34}, "top": {"r²SCAN+rVV10": 0.31, "r²SCAN": 0.47, "rev-vdW-DF2": 0.39, "PBE0-D3(BJ)": 0.49}, "products": {"r²SCAN+rVV10": -0.32, "r²SCAN": -0.17, "rev-vdW-DF2": -0.18, "PBE0-D3(BJ)": -0.16}}, "barrier_eV": {"r²SCAN+rVV10": 0.74, "r²SCAN": 0.76, "rev-vdW-DF2": 0.73, "PBE0-D3(BJ)": 0.83}, "r²SCAN+rVV10": {"zero-point_energies_to_add_eV": {"before the top": 0.07, "top": 0.04, "products": 0.1}, "top's_imaginary_wavenumber_with_the_rest_of_the_film_held_per_cm": 173, "each_step's_start,_saddle_and_end_over_the_path's_start,_at_the_search's_settings,_eV": [[0.0, 0.61, 0.48], [0.48, 0.49, 0.08]], "bare_film": {"M's_neighbours_Å": "O 1.62, O 1.62, O 1.65, Si 2.31", "X's_neighbours_Å": "Si 1.64, Si 1.65", "angles_at_X_from_M_degrees": [136], "distances_Å": {"M–X": 1.65}, "Bader_charges": {"M": 2.42, "X": -1.64}, "gap_at_Γ_eV": {"r²SCAN+rVV10": 3.04, "PBE0-D3(BJ)": 4.65}}, "before the top": {"distances_Å": {"M–X": 1.67, "M–Y": 3.84, "Y–H": 0.95, "X–H": 1.73}, "Bader_charges": {"M": 2.22, "X": -1.63, "Y": -0.8, "H": 0.76}, "Y's_neighbours_Å": "H 0.95", "gap_at_Γ_eV": {"r²SCAN+rVV10": 3.03, "PBE0-D3(BJ)": 4.64}}, "top": {"distances_Å": {"M–X": 1.83, "M–Y": 2.07, "Y–H": 1.41, "X–H": 1.05}, "Bader_charges": {"M": 2.2, "X": -1.55, "Y": -0.82, "H": 0.69}, "gap_at_Γ_eV": {"r²SCAN+rVV10": 2.92, "PBE0-D3(BJ)": 4.53}}, "products": {"distances_Å": {"M–X": 3.49, "M–Y": 1.62, "Y–H": 1.79, "X–H": 0.96}, "Bader_charges": {"M": 2.08, "X": -1.47, "Y": -0.86, "H": 0.67}, "Y's_neighbours_Å": "Si 1.62", "gap_at_Γ_eV": {"r²SCAN+rVV10": 3.04, "PBE0-D3(BJ)": 4.66}}, "atoms_about_M_at_the_top_Å": "Si(M) 0.00 0.00 0.00; O -0.41 0.26 1.55; O 1.21 -1.11 0.01; O(X) -1.30 -1.09 -0.68; F(Y) -1.63 1.13 -0.58; H(H) -1.87 -0.23 -0.89; Si 1.07 1.72 -1.06; O 0.30 1.91 -2.48; Si -2.19 -2.35 0.04; O -1.12 -3.40 0.59; O -3.09 -1.63 1.16; O -2.25 2.19 2.03; O -3.16 -2.98 -1.04; O -1.68 3.69 -1.98; Si -2.80 3.67 -0.77", "rates": {"25 °C": {"log10_prefactor_per_s": 12.2, "log10_rate_once_there_per_s": -0.2, "log10_rate_at_1_bar_per_s": -0.5, "its_range_over_the_methods": [-3.3, -0.5], "free_energy_of_reaction_eV": 0.18}, "400 °C": {"log10_prefactor_per_s": 11.8, "log10_rate_once_there_per_s": 6.3, "log10_rate_at_1_bar_per_s": 2.8, "its_range_over_the_methods": [1.5, 2.8], "free_energy_of_reaction_eV": 0.72}, "900 °C": {"log10_prefactor_per_s": 11.7, "log10_rate_once_there_per_s": 8.5, "log10_rate_at_1_bar_per_s": 3.9, "its_range_over_the_methods": [3.2, 3.9], "free_energy_of_reaction_eV": 1.41}}}}], "run_times": ["r²SCAN+rVV10 relaxation of the film alone, in VASP, 3 runs (110 atoms): 192 to 316 s each on 16 vCPUs (AMD EPYC, Intel Xeon).", "a search for the reaction's paths with the learned potential PET-MAD and D3(BJ), 3 runs (112 atoms): 3,095 to 3,815 s each on 8 vCPUs (AMD EPYC).", "r²SCAN+rVV10 search for the saddle and its two sides, in VASP, with the learned potential PET-MAD choosing the steps, 6 runs (112 atoms): 1,328 to 6,131 s each on 16 vCPUs (AMD EPYC, Intel Xeon).", "r²SCAN+rVV10 relaxation of the products, in VASP, with the learned potential PET-MAD choosing the steps, 6 runs (112 atoms): 248 to 437 s each on 16 vCPUs (AMD EPYC, Intel Xeon).", "r²SCAN+rVV10 relaxation of the film once the gas is taken out, in VASP, with the learned potential PET-MAD choosing the steps, 6 runs (110 atoms): 192 to 319 s each on 16 vCPUs (AMD EPYC, Intel Xeon).", "a search for the molecule's other poses with the learned potential PET-MAD and D3(BJ), 6 runs (112 atoms): 60 to 83 s each on 4 vCPUs (AMD EPYC).", "single points in r²SCAN+rVV10, then rev-vdW-DF2, then r²SCAN, then PBE0-D3(BJ), in VASP, 21 runs (2 to 112 atoms): 238 to 2,224 s each on 16 vCPUs (AMD EPYC, Intel Xeon).", "r²SCAN+rVV10 vibrations of the reacting atoms, by finite differences, in VASP, 24 runs (110 to 112 atoms): 581 to 1,631 s each on 16 vCPUs (AMD EPYC, Intel Xeon).", "r²SCAN+rVV10 single points with no spin, opposed spins and as a triplet, in VASP, 12 runs (112 atoms): 414 to 1,523 s each on 16 vCPUs (AMD EPYC, Intel Xeon).", "r²SCAN+rVV10 relaxation of the intact molecule, in VASP, with the learned potential PET-MAD choosing the steps (112 atoms): 121 s on 16 vCPUs (AMD EPYC).", "r²SCAN+rVV10 relaxation and vibrations of the free gas, in VASP (2 atoms): 341 s on 16 vCPUs (Intel Xeon)."]}